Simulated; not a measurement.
{"formula": "CaNbO3", "space_group": "R3c", "property": "plasma frequency and Fermi velocity", "method": {"name": "r²SCAN", "program": "The DFT code and BoltzTraP2 26.3.1", "known_error": "In our tests on 28 metals, its plasma frequencies missed the measured ones by 13% in the median and were mostly too high, most of all in the magnets Fe and FeSn, at 1.7 and 2.6 times the measured."}, "notes": ["BoltzTraP2 interpolated the bands from 189 irreducible k-points. The sums over the Fermi surface are at 300 K, without spin–orbit coupling. The plasma frequency is Drude's, unscreened. All electrons are taken to have one mean free path λ, which isn't calculated. Correlations that make electrons heavier are left out.", "These are the figures of the magnetic order that is given, and can change much with that order.", "The remaining notes are on the crystal's structure and ground state.", "Without a U, r²SCAN can turn an insulating oxide or halide with moments into a metal.", "r²SCAN can give a metal moments that are too large, or that the real one lacks, and can choose the wrong order."], "caution": "The crystal's structure or ground state is in some doubt; see the notes after the results.", "values": {"plasma_frequency_eV": 4.12, "rms_fermi_velocity_1e5_m_per_s": 5.03, "resistivity_times_mean_free_path_1e-16_ohm_m2": 14.8, "lowest_plasma_frequency_eV": 4.06, "highest_plasma_frequency_eV": 4.22, "resistivity_times_mean_free_path_along_best_axis_1e-16_ohm_m2": 14.1, "resistivity_times_mean_free_path_along_worst_axis_1e-16_ohm_m2": 15.1, "spin_polarisation_of_current_percent": 4}, "structure": {"cell": {"a": 5.6, "c": 13.708}, "sites": [["Ca", "6a", 0, 0, 0], ["Nb", "6a", 0, 0, 0.2358], ["O", "18b", 0.0898, 0.3376, 0.3162]], "relaxed_in": "r²SCAN", "starting_structure": "a calculated one from the Open Quantum Materials Database"}, "ground_state": {"method": "r²SCAN", "program": "dft", "energy_above_hull_meV_per_atom": 84, "magnetic_order": "ferromagnetic", "kind_of_order_is_decided_in_this_method": false}, "notes_on_the_results": {"notes": ["The plasma frequency is 4.06 eV in the ab plane and 4.22 along c, with a root mean square of 4.12.", "The resistivity times λ is 15.1 × 10⁻¹⁶ Ω m² in the ab plane and 14.1 along c, with a harmonic mean of 14.8.", "The mean plasma frequency is 2.97 eV for the majority spin and 2.85 eV for the minority spin, which add in squares. In these sums the two spins have 0.18 and 0.14 states per eV and atom, with root-mean-square velocities of 4.89 and 5.19 × 10⁵ m/s. With one relaxation time, the current's spin polarisation is 4%, in favour of the majority spin.", "The remaining notes are on the crystal's structure and ground state.", "Another structure of this formula, one from the Materials Project in space group Pnma, lies 23 meV per atom below the crystal.", "The magnetic order is undecided, since a rougher run with opposed spins, which are slight within the atomic spheres, ended near or below parallel spins and wasn't followed up."]}, "run_times": {"this_property": ["r²SCAN single point with band energies, 3 runs (10 atoms, 9×9×9 k-mesh, spin-polarised): from 15 s (bands at 77 k-points) to 35 s (bands at 320 k-points) on 16 vCPUs (AMD EPYC), summing to 73 s.", "BoltzTraP2, band interpolation and Boltzmann transport, 2 runs (10 atoms, 6 bands): 6 s (77 irreducible k-points) and 6 s (189 irreducible k-points) on 4 vCPUs (AMD EPYC).", "Together these used 20 vCPU-minutes."]}}